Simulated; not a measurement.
{"formula": "Cu13Si2", "space_group": "P-1", "property": "Bader charges", "method": {"name": "r²SCAN, with Bader's analysis of the density", "program": "our DFT code", "known_error": "In our tests on over 100 crystals, our DFT code's and VASP's mean charges of an element differed by 0.01 e in the median, and by about 0.3 e at most, in perchlorates, where our DFT code's match a calculation with all the electrons."}, "notes": ["A Bader charge is not an oxidation state: in a salt it's usually smaller, and in an alloy it also counts how the atoms share the space.", "Our own script averages the atoms' charges, and gives any maximum of the density on a bond between two like atoms of a non-metal or metalloid to those atoms.", "Electrons between the atoms, as in an electride, count as an atom's unless the density has a maximum there."], "structure": {"cell": {"a": 4.388, "b": 6.223, "c": 6.746, "alpha": 71.04, "beta": 83.99, "gamma": 89.42}, "sites": [["Cu", "1a", 0, 0, 0], ["Cu", "2i", 0.1363, 0.2574, 0.2096], ["Cu", "2i", 0.2011, 0.3995, 0.807], ["Cu", "2i", 0.2632, 0.528, 0.3997], ["Cu", "2i", 0.334, 0.6632, 0.9968], ["Cu", "2i", 0.386, 0.8036, 0.5933], ["Cu", "2i", 0.4668, 0.9306, 0.1982], ["Si", "2i", 0.0751, 0.1415, 0.6084]], "relaxed_in": "r²SCAN", "starting_structure": "a calculated one from the Alexandria database"}, "values": {"mean_charges_e": {"Cu": -0.01, "Si": 0.07}, "mean_basin_volumes_Å3": {"Cu": 11.3, "Si": 13.0}}, "ground_state": {"method": "r²SCAN", "program": "our DFT code", "energy_above_hull_meV_per_atom": 28, "magnetic_order": "none"}, "run_times": {"this_property": ["Our DFT code, r²SCAN single point with Bader charges (15 atoms, 528 k-points): 57 s on 16 vCPUs (AMD EPYC)."]}}